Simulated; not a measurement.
{"step": "RhCl(PF3)2* + AlCl3* → Rh(PF3)2* + AlCl4*", "face": "RhAl(110)", "about": "Part of a network of reactions for the thermal atomic layer deposition of RhAl on itself. The slab was cut from the crystal at rev-vdW-DF2's lattice (a = 2.990 Å), and is 6.4 Å thick, with its lowest 50% of atoms held and Al and Rh outermost. In rev-vdW-DF2 it had the lowest surface energy of 8 endings of 5 low-index faces that aren't polar, each in its smallest cell, at chemical potentials midway between those of the film's equilibria with its two neighbouring solids. In rev-vdW-DF2's tests of this slab with Cl, CO and an adatom, a finer k-mesh than the energies' moved an energy of adsorption by up to 0.04 eV (2.3%), a wider cell (where the site was the same) by 0.009 eV (0.5%), and more held layers by 0.06 eV (3.7%), where the percentages are of those energies' mean size.", "method": "Plane-wave PAW DFT in our DFT code. rev-vdW-DF2 made the structures and vibrations, from starts that learned potentials proposed, and r²SCAN+rVV10, optB88-vdW and RPBE are single points on those structures. optB88-vdW is close kin to rev-vdW-DF2, so their agreement shows little, and RPBE has no dispersion, so it binds large fragments too weakly. A star marks what is adsorbed. Each fragment is alone in its cell on a clean face, where a film that grows is crowded and rough. Energies are electronic, with no zero-point energy unless they say so. The slab is Al56Rh56, with its lowest 56 atoms held, in a cell of 1.77 nm² by 25 Å, with a dipole correction. Its k-mesh is 2×2 shifted for structures and 2×2 shifted for energies, which are extrapolated from a Gaussian smearing of 0.2 eV. Each energy had a search for lower electronic states. rev-vdW-DF2's also tested for a magnet, and the other methods have spin only where it found one. Wavenumbers are with the slab held still, so by the reduced mass the stretch of a bond to one of its atoms is too low, by up to about half where that atom is much the lighter. Reactants and products are each at their lowest found, and apart, from runs that aren't among those timed here. For a metal complex that any cycle doses, a whole silane, H2, O2, O3 and N2O, that is only among the forms in which it lands from the gas. Atoms count as bonded within 1.22 times the sum of their covalent radii plus 0.1 Å, and hollows of different stacking aren't told apart.", "search": "The learned potential PET-MAD began 36 scans and 80 guesses with the bonds half made, and refined the lowest. Another learned potential climbed from 32 copies of the lowest tops. DFT tried 1 of the lowest paths, and a lower one may exist. Moves between sites and conformers are taken to be faster than the step. One calculator jumped between all these structures, which is the likely cause of any warning on its trajectory's energy.", "known_errors": ["Against 15 barriers of small molecules on Ru, Rh, Ir and NiAl, derived from measurements (three are those of functionals that match molecular beams, one of them RPBE), the mean absolute error was 0.41 eV (46% of the mean size) in rev-vdW-DF2, 0.50 (55%) in r²SCAN+rVV10, 0.35 (39%) in optB88-vdW and 0.16 (18%) in RPBE. On average rev-vdW-DF2 put the 7 from the gas 0.56 eV (77%) too low, the 5 splittings on the surface 0.29 eV (31%) too low and the 3 recombinations 0.28 eV (22%) too high. In rev-vdW-DF2, 29 differences between them of over 0.2 eV (0.87 on average) were 58% off, and 86% had the right sign. So rev-vdW-DF2 missed our pass mark (0.2 eV and 25%, with differences under 50% off and 85% right in sign). RPBE met it. Trends between faces are barely tested. No measured case had a halogen, a precursor or a large ligand, or was on Mo or a silicide.", "In all 26 whole reactions that were checked against tabulated enthalpies (of metal halides, carbonyls and RuO₄), all four methods put the way from the gaseous precursor to the film too far uphill, by a mean 1.6 to 1.9 eV a molecule (47% to 57% of the mean size). Their spread doesn't show this error, and how it's shared among the steps is unknown.", "A random 162 steps were searched again on PET-MAD alone, about three times as hard and from another seed. In rev-vdW-DF2 its top was over 0.1 eV lower (about 14% of a typical barrier) in 24, and that much higher in 11. Only 10 of the lower ones were converged saddles that lead to the products, and those were at most 0.5 eV lower.", "As a test of the program alone, VASP made r²SCAN+rVV10 single points on the same structures for 1099 steps of smaller fragments without spin. Its barriers differed from our DFT code's by a mean 0.004 eV (0.6% of their mean size), and by at most 0.03."], "outcome": "On the lowest proposed path DFT couldn't converge this step's saddle, so the barrier is only an estimate, which may be too high or too low. The top is no stationary point: DFT relaxed it with its reacting coordinates held where PET-MAD's path was highest, and with springs on any other bond within the adsorbate that was about to part. Its distances from the slab were held too, as a first relaxation slid away from that point or was otherwise unsound. ", "reaction_energy_eV": {"rev-vdW-DF2": -0.44, "r²SCAN+rVV10": -0.48, "optB88-vdW": -0.52, "RPBE": -0.55, "range": "0.11 eV, 22% of their mean size (0.08 eV without RPBE)", "signs": "agree"}, "in_rev-vdW-DF2": {"apart": {"RhCl(PF3)2*": "Rh to 2 Al and 2 Rh; Cl to 1 Rh", "AlCl3*": "Al to 1 Al and 1 Rh; Cl to 1 Rh; Cl to 1 Al", "AlCl4*": "Cl to 1 Rh (×2); Cl to 1 Al", "Rh(PF3)2*": "Rh to 2 Al and 2 Rh"}, "at_the_top": {"bonds_to_the_slab_Å": {"Rh1–Al(s)": [2.47, 2.47], "Rh1–Rh(s)": [2.86, 2.98], "Cl2–Al(s)": [2.45], "Al11–Rh(s)": [2.46], "Al11–Al(s)": [2.96, 3.13], "Cl12–Rh(s)": [2.42], "Cl13–Al(s)": [2.31], "Cl13–Rh(s)": [2.65]}, "own_bonds_Å": {"Rh1–P4": 2.17, "F3–P4": 1.58, "P4–F5": 1.57, "P4–F6": 1.6, "Rh1–P8": 2.21, "F7–P8": 1.59, "P8–F9": 1.58, "P8–F10": 1.58, "Cl2–Al11": 2.21, "Al11–Cl12": 2.54, "Al11–Cl13": 2.71, "Al11–Cl14": 2.13}, "bader_charge_e": -1.63, "bader_charges_e": {"Rh1": -0.84, "Cl2": -0.83, "F3": -0.78, "P4": 2.4, "F5": -0.81, "F6": -0.82, "F7": -0.81, "P8": 2.37, "F10": -0.81, "Al11": 2.17, "Cl12": -0.61, "Cl13": -0.7, "Cl14": -0.78}, "work_function_eV": {"clean": 5.02, "with_it": 5.62}, "d_band_centre_of_the_bonded_atoms_when_clean_eV": -1.62, "largest_move_of_a_slab_atom_Å": 0.15, "wavenumbers_cm-1": "70i 21i 5 28 35 36 51 59 69 74 78 87 91 105 118 141 157 158 164 167 179 194 204 221 245 250 259 271 323 337 349 363 389 477 488 504 746 773 803 821 827 844", "structure_Å": "Rh1 0.00 0.00 1.86; Cl2 -1.29 4.45 2.50; F3 -0.18 -1.85 4.47; P4 0.18 -1.88 2.94; F5 1.58 -2.59 3.07; F6 -0.70 -3.16 2.58; F7 2.80 0.85 3.16; P8 1.24 1.14 3.29; F9 1.11 0.81 4.82; F10 1.36 2.71 3.43; Al11 -0.51 6.50 2.19; Cl12 1.33 8.25 2.28; Cl13 1.79 5.09 1.87; Cl14 -1.30 7.32 3.99; Al(s) 1.38 0.88 0.00; Al(s) -1.23 -0.93 -0.07; Rh(s) -1.12 1.72 -0.13; Rh(s) 1.30 -1.77 -0.15; Al(s) -1.15 4.30 0.06; Al(s) 1.26 6.10 -0.13; Rh(s) -1.13 6.92 -0.16; Rh(s) 1.29 8.67 -0.11; Rh(s) 1.40 3.43 -0.15"}}, "notes": ["Whatever has over nine atoms other than H is in a wider cell than the rest. Each energy is taken against its own cell's clean slab.", "Past the top further bonds part, to give Rh(PF3)2* + AlCl3* + Cl*, so the path doesn't end at the equation's products, and any backward rate follows only from detailed balance."], "run_times": ["a search for a fragment's poses with the learned potential PET-MAD (122 atoms): 1,230 s on 16 vCPUs (AMD EPYC).", "a search for a step's saddles with the learned potential PET-MAD (126 atoms): 3,073 s on 16 vCPUs (AMD EPYC).", "rev-vdW-DF2 search for a saddle and its ends in our DFT code, with the learned potential PET-MAD choosing the steps (126 atoms): 5,087 s on 16 vCPUs (AMD EPYC).", "rev-vdW-DF2 relaxation of a slab in our DFT code (112 atoms): 67 s on 16 vCPUs (AMD EPYC).", "rev-vdW-DF2 single point on a slab in our DFT code, with a search for lower electronic states, 3 runs (112 to 126 atoms): 44 to 496 s each on 16 vCPUs (AMD EPYC, Intel Xeon).", "r²SCAN+rVV10 single point on a slab in our DFT code, with a search for lower electronic states, 2 runs (112 to 126 atoms): 173 to 207 s each on 16 vCPUs (AMD EPYC).", "optB88-vdW single point on a slab in our DFT code, with a search for lower electronic states, 2 runs (112 to 126 atoms): 58 to 137 s each on 16 vCPUs (AMD EPYC, Intel Xeon).", "RPBE single point on a slab in our DFT code, with a search for lower electronic states, 2 runs (112 to 126 atoms): 45 to 116 s each on 16 vCPUs (AMD EPYC, Intel Xeon).", "searches for saddles and their ends with a learned potential, and not DFT (126 atoms): 15 s on one shared H100.", "rev-vdW-DF2 relaxation of a held top in our DFT code, with the learned potential PET-MAD choosing the steps (126 atoms): 476 s on 16 vCPUs (Intel Xeon).", "rev-vdW-DF2 force constants of an adsorbate by finite differences in our DFT code, 3 runs (126 atoms): 532 to 822 s each on 16 vCPUs (AMD EPYC)."]}